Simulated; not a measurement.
{"material": "amorphous Al₀.₈La₀.₂O₁.₅ on monolayer WSe₂", "family": "amorphous insulators on monolayer channels", "design": {"channel": "WSe2", "host": "Al", "guest": "La", "share": 0.2, "nitrogen": 0}, "what": "one periodic stack of amorphous Al₀.₈La₀.₂O₁.₅ and monolayer WSe₂, with two interfaces", "formula": "Al43La11W12H8O85Se24", "method": "A stack is periodic, with one perfect trigonal prismatic sheet of 12 formula units between the two faces of a film of the insulator. The film was melted and quenched alone by the learned potential PET-MAD, with every mass set to 25 u, and four hydrogens on each face, which extra anions balance (two H₂O in an oxide). Restraints kept it within 21 Å, the anions apart, and each hydrogen on an anion near its face. That potential, with D3's dispersion, laid the sheet on the film and set the stack's height. Then r²SCAN+rVV10 relaxed its atoms for up to about eight steps at Γ, and r²SCAN at one other k-point lined up the sheet and the film's middle by the potentials at their atoms. The insulator's edges are medians over 6 cells of the glass alone, which PET-MAD quenched and r²SCAN relaxed. They are from PBE0 with 1/ε∞ of exact exchange, in one snapshot of PET-MAD's zero-point and 300 K vibrations. The sheet is cut from the 2H crystal, as r²SCAN+rVV10 relaxes that. Its edges are the free sheet's in HSE06, each moved as spin–orbit coupling moves r²SCAN's. The code is our DFT code, but for the crystal, the spin–orbit shifts and the glass's ε∞, which are VASP's.", "check_against_measurements": {"summary": "This method failed its check, against 20 barriers for holes by photoemission on MoS₂ and WS₂ of one or more layers. A change of insulator was 1.31 eV off (root mean square), where 0.5 was allowed and predicting no change gives 1.28. The values were 1.0 eV off, and the worst, one each of TiO₂ and ZnO, 2.5 eV. Three changes of channel on silica were 0.95 eV off, against 0.57. Six conduction edges by internal photoemission were from 0.4 eV too low to 1.4 eV too high. These figures are from before hydrogen was tethered to the anions in the melt. The channel's gap, which the barrier for electrons subtracts, is unchecked, as are the density, the permittivity and the bonds.", "properties": {}}, "caveats": ["The barriers rest on the dipoles of the film's faces, which the potential and the assumed amount of hydrogen set, and the standard errors leave that out. The potential feels no long-range field, and nothing keeps a film unpolarised. So a stack's barriers are for the film's middle, between faces whose own can differ by 2 eV. An insulator that is grown on a sheet may meet it quite differently, and its screening of the sheet's gap isn't included.", "A stack has a gap if r²SCAN gives it over 0.3 eV at its one k-point. The others are averaged in, and the mean is unsound if they are the majority.", "By our own rule, a cell is partly crystallised if its cations' strongest Bragg peak is over half a perfect crystal's. Glassy ones have 0.15 to 0.4 of it, and some lie between.", "The hybrid's gaps of these glasses can miss those of real films by about 2 eV either way. Silica's is 9.9 eV against a measured 8.9 (Afanas'ev and Stesmans, 2000).", "The quick quench leaves defects in some films, such as molecules of water, or silicon with under four anions."], "this_stack": {"electron_barrier_ev": 1.225, "hole_barrier_ev": 3.736, "r2scan_gap_at_one_k_point_ev": 2.234}, "mean_of_all_stacks": {"electron_barrier_ev": 1.882, "hole_barrier_ev": 3.079, "percent_with_a_gap": 100.0}, "partly_crystallised": false, "strongest_bragg_peak_of_the_cations": 0.243, "closest_pair_across_without_hydrogen": {"atoms": "Se–O", "angstrom": 2.97}, "hydrogens_on_no_anion": 0, "oxygens_with_two_or_more_hydrogens": 0, "quench_ps": 14.4, "structure_from_learned_potential": {"lattice_angstrom": [[11.424, 0.0, 0.0], [-5.712, 9.894, 0.0], [0.0, 0.0, 26.741]], "sites_fractional": [["W", 0.1634, 0.6667, 0.0566], ["Se", 0.8295, 0.3327, 0.995], ["Se", 0.8291, 0.3327, 0.1181], ["W", 0.3302, 0.0, 0.0556], ["Se", 0.9976, 0.668, 0.9953], ["Se", 0.9966, 0.6665, 0.1191], ["W", 0.1626, 0.1671, 0.0556], ["Se", 0.8293, 0.8327, 0.9939], ["Se", 0.8282, 0.8327, 0.1187], ["W", 0.3298, 0.5001, 0.0556], ["Se", 0.9959, 0.1663, 0.9937], ["Se", 0.9964, 0.1664, 0.1183], ["W", 0.4966, 0.8328, 0.0558], ["Se", 0.162, 0.4999, 0.9939], ["Se", 0.1634, 0.4993, 0.1183], ["W", 0.4961, 0.3334, 0.0558], ["Se", 0.1621, 0.999, 0.9939], ["Se", 0.1616, 0.9995, 0.1169], ["W", 0.6621, 0.6666, 0.056], ["Se", 0.3296, 0.3332, 0.9935], ["Se", 0.329, 0.3329, 0.1179], ["W", 0.8289, 0.9993, 0.0562], ["Se", 0.496, 0.6663, 0.9927], ["Se", 0.4954, 0.666, 0.1182], ["W", 0.6617, 0.1652, 0.056], ["Se", 0.3293, 0.8328, 0.9939], ["Se", 0.3305, 0.8341, 0.1183], ["W", 0.8302, 0.5011, 0.0567], ["Se", 0.4962, 0.1668, 0.9934], ["Se", 0.496, 0.1669, 0.1178], ["W", 0.9948, 0.8321, 0.0565], ["Se", 0.6642, 0.5004, 0.994], ["Se", 0.6621, 0.4999, 0.1183], ["W", 0.997, 0.3329, 0.0564], ["Se", 0.6629, 0.9996, 0.9936], ["Se", 0.6623, 0.9995, 0.1183], ["O", 0.2604, 0.1691, 0.875], ["O", 0.6268, 0.9796, 0.5874], ["Al", 0.1189, 0.378, 0.7878], ["Al", 0.8569, 0.5624, 0.8477], ["O", 0.2988, 0.7842, 0.8237], ["Al", 0.3107, 0.3558, 0.3311], ["O", 0.0721, 0.3714, 0.6361], ["La", 0.9984, 0.6778, 0.6839], ["O", 0.3619, 0.0965, 0.4794], ["O", 0.6354, 0.7532, 0.7687], ["Al", 0.6246, 0.2489, 0.6217], ["Al", 0.6831, 0.0341, 0.6481], ["Al", 0.5849, 0.8473, 0.7324], ["O", 0.2616, 0.4486, 0.746], ["Al", 0.48, 0.1996, 0.3338], ["La", 0.6152, 0.7523, 0.593], ["O", 0.4074, 0.7643, 0.7353], ["O", 0.6526, 0.8762, 0.672], ["O", 0.918, 0.5397, 0.9037], ["O", 0.7909, 0.6106, 0.6386], ["O", 0.6583, 0.2658, 0.324], ["La", 0.4022, 0.4822, 0.4788], ["O", 0.616, 0.0584, 0.4876], ["O", 0.5628, 0.3752, 0.4862], ["O", 0.8144, 0.8156, 0.262], ["Al", 0.2984, 0.1738, 0.4254], ["O", 0.1469, 0.7584, 0.7513], ["Al", 0.2406, 0.9186, 0.356], ["O", 0.0351, 0.5437, 0.44], ["O", 0.0092, 0.3814, 0.2241], ["O", 0.6501, 0.021, 0.3607], ["O", 0.5575, 0.3576, 0.6362], ["Al", 0.5837, 0.1172, 0.7363], ["Al", 0.3228, 0.6156, 0.3288], ["Al", 0.0288, 0.8622, 0.7982], ["O", 0.5155, 0.5607, 0.6537], ["O", 0.9279, 0.5261, 0.793], ["O", 0.053, 0.0606, 0.2748], ["Al", 0.7535, 0.1854, 0.3471], ["O", 0.5649, 0.5507, 0.4149], ["O", 0.9051, 0.7845, 0.748], ["O", 0.191, 0.7874, 0.4667], ["O", 0.8946, 0.2192, 0.3091], ["Al", 0.7695, 0.1893, 0.4705], ["O", 0.3461, 0.8639, 0.3934], ["La", 0.0866, 0.3127, 0.4212], ["O", 0.1694, 0.5746, 0.2939], ["O", 0.4108, 0.0268, 0.3268], ["O", 0.1961, 0.0242, 0.7958], ["O", 0.0802, 0.1765, 0.576], ["O", 0.5239, 0.5204, 0.5579], ["O", 0.3519, 0.2506, 0.5601], ["O", 0.0174, 0.7364, 0.8392], ["O", 0.2579, 0.5828, 0.3915], ["Al", 0.5361, 0.0161, 0.5442], ["Al", 0.3248, 0.853, 0.7621], ["O", 0.9607, 0.9642, 0.824], ["Al", 0.4307, 0.3964, 0.6058], ["O", 0.3522, 0.8972, 0.5484], ["Al", 0.626, 0.3972, 0.7919], ["Al", 0.2558, 0.9338, 0.5029], ["O", 0.4646, 0.0789, 0.8555], ["O", 0.947, 0.2888, 0.7678], ["Al", 0.3587, 0.133, 0.8329], ["Al", 0.0574, 0.6377, 0.3074], ["La", 0.6511, 0.6917, 0.3354], ["Al", 0.225, 0.0911, 0.2703], ["O", 0.9365, 0.9117, 0.4558], ["O", 0.6605, 0.0188, 0.7513], ["La", 0.7495, 0.5352, 0.5517], ["O", 0.117, 0.7352, 0.3609], ["O", 0.9091, 0.8388, 0.3511], ["Al", 0.4808, 0.9209, 0.3505], ["O", 0.9249, 0.469, 0.3179], ["Al", 0.0582, 0.6453, 0.4933], ["Al", 0.0058, 0.1517, 0.3148], ["O", 0.1111, 0.6135, 0.5493], ["Al", 0.9416, 0.8397, 0.51], ["O", 0.8103, 0.3617, 0.4935], ["O", 0.3555, 0.4561, 0.8571], ["O", 0.1225, 0.9572, 0.531], ["Al", 0.8631, 0.4276, 0.4328], ["O", 0.0792, 0.1396, 0.6929], ["O", 0.6513, 0.512, 0.7349], ["Al", 0.9777, 0.8677, 0.2906], ["O", 0.4131, 0.0221, 0.7467], ["O", 0.8472, 0.1543, 0.6657], ["La", 0.9009, 0.0654, 0.7487], ["O", 0.3082, 0.1207, 0.2147], ["O", 0.544, 0.1727, 0.5644], ["La", 0.02, 0.3616, 0.5452], ["O", 0.2927, 0.3197, 0.3956], ["La", 0.2913, 0.2591, 0.733], ["O", 0.3499, 0.2316, 0.3067], ["Al", 0.2061, 0.7001, 0.4095], ["O", 0.9232, 0.4484, 0.6976], ["Al", 0.0317, 0.3944, 0.2879], ["O", 0.4749, 0.252, 0.3961], ["La", 0.3922, 0.6361, 0.8212], ["Al", 0.8654, 0.3809, 0.7578], ["Al", 0.1784, 0.1401, 0.5358], ["O", 0.6977, 0.3743, 0.8489], ["Al", 0.2612, 0.7316, 0.5817], ["O", 0.685, 0.2891, 0.756], ["Al", 0.1097, 0.2337, 0.6376], ["O", 0.4611, 0.7764, 0.321], ["O", 0.9268, 0.6753, 0.5019], ["O", 0.4508, 0.2794, 0.7933], ["O", 0.3783, 0.6757, 0.5901], ["O", 0.0014, 0.105, 0.3767], ["Al", 0.1208, 0.1023, 0.837], ["O", 0.823, 0.2665, 0.4068], ["O", 0.4076, 0.5242, 0.3165], ["O", 0.143, 0.3243, 0.3137], ["O", 0.1617, 0.9306, 0.2983], ["O", 0.196, 0.4407, 0.4936], ["Al", 0.9054, 0.3262, 0.6546], ["O", 0.8, 0.3383, 0.6083], ["Al", 0.6389, 0.5184, 0.6701], ["Al", 0.001, 0.958, 0.3975], ["O", 0.8011, 0.7719, 0.5505], ["Al", 0.735, 0.6758, 0.7684], ["O", 0.5987, 0.1261, 0.6675], ["O", 0.1512, 0.5262, 0.8178], ["O", 0.9741, 0.7048, 0.2695], ["O", 0.9235, 0.2022, 0.4856], ["O", 0.1199, 0.225, 0.798], ["O", 0.7571, 0.4652, 0.3985], ["La", 0.2958, 0.5727, 0.6705], ["O", 0.6955, 0.5352, 0.3067], ["Al", 0.5926, 0.4151, 0.421], ["O", 0.2883, 0.3404, 0.6454], ["Al", 0.4648, 0.227, 0.5205], ["O", 0.1935, 0.7128, 0.6427], ["O", 0.7218, 0.5808, 0.8215], ["O", 0.2123, 0.2093, 0.4753], ["Al", 0.112, 0.6612, 0.8111], ["Al", 0.762, 0.4443, 0.3308], ["O", 0.1876, 0.0143, 0.3958], ["H", 0.284, 0.0457, 0.1928], ["H", 0.8017, 0.8184, 0.2265], ["H", 0.8793, 0.6395, 0.2632], ["H", 0.9314, 0.3018, 0.2117], ["H", 0.3324, 0.3669, 0.8697], ["H", 0.8637, 0.4528, 0.9189], ["H", 0.4252, 0.9824, 0.8591], ["H", 0.6816, 0.2856, 0.8575]]}, "structure_after_r2scan": {"lattice_angstrom": [[11.424, 0.0, 0.0], [-5.712, 9.894, 0.0], [0.0, 0.0, 26.741]], "sites_fractional": [["W", 0.1363, 0.6904, 0.0448], ["Se", 0.8024, 0.3569, 0.9834], ["Se", 0.8031, 0.357, 0.1074], ["W", 0.3036, 0.0248, 0.0448], ["Se", 0.9704, 0.6924, 0.9829], ["Se", 0.9705, 0.6907, 0.1079], ["W", 0.1368, 0.1904, 0.0449], ["Se", 0.804, 0.8574, 0.9825], ["Se", 0.8023, 0.857, 0.1074], ["W", 0.3034, 0.5237, 0.0448], ["Se", 0.9703, 0.1911, 0.9823], ["Se", 0.9701, 0.1906, 0.1073], ["W", 0.4702, 0.857, 0.0444], ["Se", 0.1378, 0.5245, 0.9824], ["Se", 0.1375, 0.5245, 0.1075], ["W", 0.4701, 0.357, 0.0448], ["Se", 0.1357, 0.0227, 0.9827], ["Se", 0.1365, 0.0241, 0.1072], ["W", 0.6363, 0.6904, 0.0445], ["Se", 0.3035, 0.3569, 0.9824], ["Se", 0.3034, 0.3571, 0.1075], ["W", 0.8031, 0.0241, 0.0448], ["Se", 0.4696, 0.6899, 0.9812], ["Se", 0.4698, 0.6904, 0.1069], ["W", 0.6356, 0.1897, 0.0449], ["Se", 0.3027, 0.8575, 0.9822], ["Se", 0.3038, 0.8577, 0.107], ["W", 0.804, 0.5251, 0.0451], ["Se", 0.4698, 0.1908, 0.9821], ["Se", 0.4703, 0.1909, 0.1074], ["W", 0.9697, 0.8572, 0.0455], ["Se", 0.637, 0.5237, 0.9822], ["Se", 0.6365, 0.5244, 0.1072], ["W", 0.971, 0.3579, 0.0451], ["Se", 0.6367, 0.024, 0.9821], ["Se", 0.636, 0.0232, 0.1072], ["O", 0.2646, 0.178, 0.8783], ["O", 0.6317, 0.9764, 0.5927], ["Al", 0.1353, 0.3834, 0.7926], ["Al", 0.8654, 0.5663, 0.8497], ["O", 0.2981, 0.7929, 0.8325], ["Al", 0.3169, 0.3404, 0.3321], ["O", 0.0767, 0.3634, 0.6378], ["La", 0.0036, 0.6729, 0.6922], ["O", 0.3693, 0.0885, 0.4815], ["O", 0.6343, 0.7512, 0.7762], ["Al", 0.6297, 0.244, 0.6249], ["Al", 0.6827, 0.0285, 0.6542], ["Al", 0.585, 0.8459, 0.7397], ["O", 0.2554, 0.4329, 0.743], ["Al", 0.4871, 0.1864, 0.335], ["La", 0.6243, 0.7493, 0.5982], ["O", 0.4081, 0.7669, 0.7456], ["O", 0.6453, 0.8682, 0.678], ["O", 0.9677, 0.5398, 0.8926], ["O", 0.7984, 0.6059, 0.6426], ["O", 0.6658, 0.2519, 0.3264], ["La", 0.4147, 0.4844, 0.4796], ["O", 0.6232, 0.0523, 0.4916], ["O", 0.5681, 0.3675, 0.4877], ["O", 0.8215, 0.7997, 0.2631], ["Al", 0.3044, 0.1609, 0.4274], ["O", 0.1509, 0.7768, 0.7591], ["Al", 0.2479, 0.9059, 0.3572], ["O", 0.0435, 0.5362, 0.4426], ["O", 0.022, 0.3756, 0.2257], ["O", 0.6578, 0.0098, 0.3641], ["O", 0.5652, 0.3553, 0.6385], ["Al", 0.5916, 0.1204, 0.7417], ["Al", 0.3309, 0.6027, 0.3323], ["Al", 0.036, 0.8654, 0.7997], ["O", 0.5227, 0.5573, 0.6565], ["O", 0.9329, 0.5377, 0.7911], ["O", 0.0571, 0.0449, 0.2768], ["Al", 0.7617, 0.1736, 0.3496], ["O", 0.5731, 0.5401, 0.4153], ["O", 0.9062, 0.7868, 0.7511], ["O", 0.1983, 0.78, 0.4689], ["O", 0.9013, 0.206, 0.3108], ["Al", 0.7775, 0.18, 0.4734], ["O", 0.3528, 0.851, 0.3951], ["La", 0.0933, 0.295, 0.4239], ["O", 0.1773, 0.5603, 0.2976], ["O", 0.4189, 0.0134, 0.3283], ["O", 0.2039, 0.0291, 0.8], ["O", 0.0855, 0.1687, 0.5788], ["O", 0.5329, 0.5169, 0.5605], ["O", 0.3577, 0.2464, 0.5615], ["O", 0.0168, 0.7422, 0.8433], ["O", 0.2683, 0.5725, 0.3955], ["Al", 0.542, 0.0111, 0.5482], ["Al", 0.3286, 0.861, 0.7702], ["O", 0.9661, 0.9656, 0.8259], ["Al", 0.4374, 0.3921, 0.6078], ["O", 0.3577, 0.8909, 0.5518], ["Al", 0.6349, 0.4006, 0.7968], ["Al", 0.2619, 0.9261, 0.5055], ["O", 0.4639, 0.0794, 0.8631], ["O", 0.9566, 0.2932, 0.7765], ["Al", 0.3652, 0.1398, 0.8383], ["Al", 0.0653, 0.6239, 0.3094], ["La", 0.6554, 0.6751, 0.3352], ["Al", 0.2292, 0.0761, 0.2702], ["O", 0.9416, 0.8974, 0.4575], ["O", 0.6665, 0.02, 0.7561], ["La", 0.7563, 0.5287, 0.556], ["O", 0.1239, 0.7225, 0.3627], ["O", 0.9158, 0.8225, 0.3528], ["Al", 0.4893, 0.9089, 0.3531], ["O", 0.9317, 0.4561, 0.3199], ["Al", 0.066, 0.638, 0.496], ["Al", 0.0111, 0.137, 0.3165], ["O", 0.1219, 0.6061, 0.5513], ["Al", 0.9476, 0.831, 0.5129], ["O", 0.8207, 0.3533, 0.4957], ["O", 0.3187, 0.4438, 0.8521], ["O", 0.1287, 0.9497, 0.5338], ["Al", 0.8722, 0.4179, 0.4348], ["O", 0.083, 0.1314, 0.695], ["O", 0.6573, 0.5134, 0.7391], ["Al", 0.9843, 0.8528, 0.2922], ["O", 0.4215, 0.0287, 0.7533], ["O", 0.8482, 0.1487, 0.6709], ["La", 0.909, 0.0708, 0.7537], ["O", 0.3001, 0.1018, 0.2125], ["O", 0.5486, 0.1678, 0.5676], ["La", 0.0272, 0.3543, 0.5477], ["O", 0.2992, 0.3055, 0.3968], ["La", 0.2956, 0.2527, 0.7362], ["O", 0.356, 0.2163, 0.307], ["Al", 0.2125, 0.6887, 0.4121], ["O", 0.9316, 0.4414, 0.7008], ["Al", 0.0397, 0.3804, 0.2896], ["O", 0.4815, 0.2399, 0.3972], ["La", 0.3971, 0.6547, 0.8351], ["Al", 0.876, 0.3833, 0.762], ["Al", 0.1834, 0.1338, 0.5378], ["O", 0.7129, 0.3829, 0.8544], ["Al", 0.2675, 0.7258, 0.5856], ["O", 0.6945, 0.2923, 0.7612], ["Al", 0.1176, 0.2287, 0.6402], ["O", 0.4711, 0.7632, 0.3248], ["O", 0.9348, 0.6674, 0.5062], ["O", 0.4597, 0.2848, 0.7988], ["O", 0.3874, 0.6731, 0.5938], ["O", 0.0053, 0.0886, 0.3783], ["Al", 0.1248, 0.1032, 0.8405], ["O", 0.8333, 0.2564, 0.4091], ["O", 0.4126, 0.5096, 0.3187], ["O", 0.1491, 0.3089, 0.3154], ["O", 0.1691, 0.9176, 0.2997], ["O", 0.2045, 0.4272, 0.4962], ["Al", 0.9112, 0.3204, 0.6572], ["O", 0.8048, 0.332, 0.6111], ["Al", 0.6455, 0.5151, 0.674], ["Al", 0.0072, 0.9425, 0.3992], ["O", 0.8064, 0.7643, 0.5532], ["Al", 0.7375, 0.6776, 0.7732], ["O", 0.6019, 0.125, 0.6724], ["O", 0.1641, 0.5399, 0.8148], ["O", 0.985, 0.6923, 0.2707], ["O", 0.9307, 0.1912, 0.4888], ["O", 0.1238, 0.2225, 0.8004], ["O", 0.7642, 0.4525, 0.4004], ["La", 0.3042, 0.5721, 0.6751], ["O", 0.6918, 0.5127, 0.3093], ["Al", 0.5992, 0.4032, 0.4223], ["O", 0.2955, 0.3345, 0.6472], ["Al", 0.47, 0.2206, 0.5227], ["O", 0.1975, 0.7051, 0.6467], ["O", 0.7263, 0.582, 0.8259], ["O", 0.2128, 0.1929, 0.4761], ["Al", 0.1136, 0.6659, 0.8181], ["Al", 0.7684, 0.4307, 0.3324], ["O", 0.1941, 0.0007, 0.3975], ["H", 0.2846, 0.0288, 0.191], ["H", 0.8077, 0.819, 0.2294], ["H", 0.8978, 0.6284, 0.2569], ["H", 0.9505, 0.299, 0.2091], ["H", 0.3066, 0.3596, 0.8663], ["H", 0.9253, 0.4483, 0.9044], ["H", 0.416, 0.9825, 0.8679], ["H", 0.701, 0.2974, 0.8652]]}, "definitions": "The barrier for holes is the channel's valence edge less the insulator's, and that for electrons is the insulator's conduction edge less the channel's. By our own rule, the glass's valence edge passes over one filled level for every 20 anions, which in oxides usually puts it 0.2 to 0.7 eV under the highest, and with nitrogen can put it further. Its conduction edge passes over up to as many empty levels that are spread over fewer than ten atoms.", "run_times": ["r²SCAN and HSE06 on the channel in our DFT code, 2 runs (3 to 12 atoms): 24 to 45 s each on 16 vCPUs (AMD EPYC, Intel Xeon).", "melt, quench and vibrations of the glass with PET-MAD, 6 runs (115 atoms): 1,783 to 2,730 s each on 4 vCPUs (AMD EPYC).", "r²SCAN relaxation of the glass in our DFT code, 6 runs (115 atoms): 101 to 402 s each on 16 vCPUs (AMD EPYC, Intel Xeon).", "levels of the glass in our DFT code, once with HSE06 and twice with dielectric-dependent PBE0, 6 runs (115 atoms): 206 to 384 s each on 16 vCPUs (AMD EPYC, Intel Xeon).", "melt and quench of the film with PET-MAD, 16 runs (147 atoms): 1,744 to 4,597 s each on 4 vCPUs (AMD EPYC).", "relaxation of the sheet on the film with PET-MAD and D3, 16 runs (183 atoms): 332 to 1,284 s each on 4 vCPUs (AMD EPYC, Intel Xeon).", "r²SCAN+rVV10 relaxation of the stack in our DFT code, 16 runs (183 atoms): 75 to 188 s each on 16 vCPUs (AMD EPYC, Intel Xeon)."]}